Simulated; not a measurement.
{"formula": "FeTa2S6", "space_group": "Cm", "property": "electronic permittivity and Born charges", "method": {"name": "HSE06 perturbation theory, with the ions held, on the structure from r²SCAN+rVV10", "program": "dft", "known_error": "In our tests of HSE06 on 19 crystals without moments, the electronic permittivity was typically 2% from the measured one, and at worst 35% too low."}, "notes": ["The indices and the reflectance, at normal incidence, hold well below the gap and above the vibrations, and the polarisability is by Clausius and Mossotti's relation. A single permittivity is a mean over directions, and the single index and the reflectance follow from the mean electronic permittivity. The principal indices are listed lowest first, and the birefringence is their spread.", "Tensors have x along a and y in the plane of a and b, and a Born tensor is that of the atom at its site's listed position, with a row for each direction of the field. An element's sites are numbered in the structure's order.", "The structure's stability wasn't tested in HSE06.", "The values leave out spin–orbit coupling.", "The remaining notes are on the crystal's structure and ground state.", "The gap in r²SCAN+rVV10 is typically 20 to 30% too narrow, by our tests."], "caution": "Some of these results are doubtful; see the notes after them.", "structure": {"cell": {"a": 5.59, "b": 9.678, "c": 6.384, "beta": 106.78}, "sites": [["Fe", "2a", 0, 0, 0], ["Ta", "4b", -0.0003, 0.3333, 0.0004], ["S", "2a", 0.6031, 0, 0.7535], ["S", "2a", 0.7646, 0, 0.2456], ["S", "4b", 0.0765, 0.1582, 0.754], ["S", "4b", 0.2392, 0.1582, 0.2468]], "relaxed_in": "r²SCAN+rVV10", "starting_structure": "a calculated one, made by putting other elements into a structure from the Materials Project or the Crystallography Open Database and relaxing it with the learned potential PET-OMat"}, "values": {"electronic_permittivity": 11.0, "refractive_index": 3.32, "principal_refractive_indices": [2.367, 3.699, 3.703], "birefringence": 1.336, "reflectance_below_the_gap": 0.288, "electronic_polarisability_Å3_per_formula_unit": 30.4, "electronic_permittivity_tensor": [[13.7, 0, 0.01], [0, 13.7, 0], [0.01, 0, 5.6]], "born_charges_e": [{"site": "Fe", "mean": -3.73, "tensor": [[-4.92, 0, 0], [0, -4.89, 0], [0, 0, -1.39]]}, {"site": "Ta", "mean": 2.83, "tensor": [[3.62, -1.73, 0.02], [1.74, 3.59, 0.02], [0.01, 0.01, 1.28]]}, {"site": "S1", "mean": -0.33, "tensor": [[-0.43, 0, 0.49], [0, -0.35, 0], [0.29, 0, -0.22]]}, {"site": "S2", "mean": -0.31, "tensor": [[-0.4, 0, -0.47], [0, -0.37, 0], [-0.33, 0, -0.15]]}, {"site": "S3", "mean": -0.33, "tensor": [[-0.38, -0.01, -0.25], [-0.01, -0.4, -0.37], [-0.15, -0.22, -0.22]]}, {"site": "S4", "mean": -0.31, "tensor": [[-0.37, -0.01, 0.22], [-0.04, -0.39, 0.41], [0.16, 0.28, -0.18]]}]}, "ground_state": {"method": "r²SCAN+rVV10", "program": "dft", "energy_above_hull_meV_per_atom": 42, "magnetic_order": "none"}, "notes_on_the_results": {"notes": ["Light that passes straight through the layers has indices of 3.699 and 3.703, which differ by 0.005.", "Where the gap without exact exchange is narrow or closed, as it is here, HSE06's electronic permittivity can be far off."]}, "run_times": {"this_property": ["HSE06 single point (9 atoms, 48 k-points): 15 s on 16 vCPUs (AMD EPYC).", "HSE06 DFPT permittivity and Born charges with their ground state (9 atoms, 48 k-points, further k-points of its own for the field's response): 3.6 min on 16 vCPUs (Intel Xeon).", "Together these used 62 vCPU-minutes."]}}